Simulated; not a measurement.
{"formula": "LaY2Ru", "space_group": "Pnma", "property": "relaxed structure and formation energy", "method": {"name": "r²SCAN", "program": "dft", "known_error": "On alloys and other crystals with few anions or none in our tests, it missed measured formation enthalpies by 0.05 eV per atom and volumes by 1.5% on average. Its competing phases and elements may have used any of our builds. Put on one zero, their energies agreed within 0.13 meV per atom in nine of ten, but about one magnetic run in fifty ended in another state."}, "notes": ["A learned potential took the relaxation's first steps, and DFT finished it. No distortion of lower symmetry was looked for, except any that an order of spins or orbitals brings, so the crystal may be unstable against one.", "The hull is built from a list of measured and predicted phases of these elements, in the same method. Most of those were relaxed by a learned potential and then loosely by DFT, which in a few left the potential's cell as it was.", "In our tests the cohesive energies of 22 transition metals missed by 0.4 eV per atom on average, and a compound carries its elements' errors in proportion.", "The states at the Fermi level are averaged over about 0.1 eV.", "The formation energy is relative to double hcp La, hcp Y (ferromagnetic in r²SCAN, unlike the real metal; the moments lower that metal by about 40 meV per Y atom) and hcp Ru.", "Our list of phases has no other structure of this formula, so none was compared."], "caution": "Some of these results are doubtful; see the notes after them.", "values": {"formation_energy_eV_per_atom": -0.291, "energy_above_hull_meV_per_atom": 0, "cohesive_energy_eV_per_atom": 4.91, "band_gap_eV": 0.0, "states_at_fermi_level_per_eV_per_atom": 0.92, "unenhanced_sommerfeld_coefficient_mJ_per_K2_per_mol_of_atoms": 2.18, "density_g_per_cm3": 6.11, "volume_Å3_per_atom": 28.37, "magnetic_order": "ferromagnetic", "kind_of_order_is_decided_in_this_method": false, "net_moment_μB_per_formula_unit": 0.24, "dimensions_of_bonding": 3, "is_polar": false, "nearest_neighbours_Å": {"La–Ru": 2.5, "Y–Ru": 2.92}, "neighbours": {"La": "2 Ru at 2.50 and 2.98 Å (142° apart), 8 Y at 3.56 to 3.87 Å and 2 La at 3.96 Å", "Y": "3 Ru (1 at 2.92, 1 at 3.00 and 1 at 3.32 Å), 6 Y at 3.49 to 3.76 Å and 4 La at 3.56 to 3.87 Å", "Ru": "2 La at 2.50 and 2.98 Å and 6 Y (2 at 2.92, 2 at 3.00 and 2 at 3.32 Å)"}, "lowest_mixture_of_other_formulas": [{"formula": "Y5Ru2", "space_group": "C2/c", "share_of_atoms": 0.438, "formation_energy_eV_per_atom": -0.323, "structure_is_from": "the Materials Project"}, {"formula": "La4Ru", "space_group": "I4_1/amd", "share_of_atoms": 0.312, "formation_energy_eV_per_atom": -0.244, "structure_is_from": "Alexandria"}, {"formula": "Y3Ru", "space_group": "Pnma", "share_of_atoms": 0.25, "formation_energy_eV_per_atom": -0.293, "structure_is_from": "the Materials Project"}], "energy_above_that_mixture_meV_per_atom": 0}, "structure": {"cell": {"a": 7.242, "b": 9.536, "c": 6.574}, "sites": [["La", "4c", 0.0607, 0.25, 0.1288], ["Y", "8d", 0.1697, 0.067, 0.6719], ["Ru", "4c", 0.3727, 0.25, 0.9679]], "relaxed_in": "r²SCAN", "before_relaxation": {"source": "a calculated one from the Alexandria database", "space_group": "Pnma", "cell": {"a": 7.297, "b": 9.537, "c": 6.497}, "sites": [["La", "4c", 0.0524, 0.25, 0.1351], ["Y", "8d", 0.1722, 0.0671, 0.67], ["Ru", "4c", 0.3748, 0.25, 0.9645]]}}, "notes_on_the_results": {"notes": ["Its moments are too faint for the states to be ranked, so the kind of order isn't decided.", "DFT often gives a metal weak moments that the real one lacks, so this one's may not be real."]}, "run_times": {"relaxation_and_ground_state": ["The learned potential PET-MAD, first guess at the structure, which DFT may not use (16 atoms): 8 s on 4 vCPUs (AMD EPYC).", "r²SCAN single point, 2 runs (16 atoms): 20 s (72 k-points, light settings) and 69 s (24 k-points, spin-polarised) on 4 vCPUs (AMD EPYC).", "r²SCAN single point, 9 runs (16 atoms, spin-polarised): from 18 s (72 k-points, light settings) to 54 s (200 k-points) on 16 vCPUs (AMD EPYC), summing to 3.8 min.", "r²SCAN relaxation (16 atoms, 96 k-points, spin-polarised, 7 steps): 1.9 min on 16 vCPUs (AMD EPYC).", "r²SCAN single point with band energies (16 atoms, 200 k-points, bands at 116 k-points, spin-polarised): 90 s on 16 vCPUs (AMD EPYC).", "Together these used 2.0 vCPU-hours."]}}